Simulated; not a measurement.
{"formula": "Li2SeO4·H2O", "space_group": "P2_1", "property": "Raman spectrum", "method": {"name": "harmonic modes at Γ, from force constants, Born charges and Raman tensors by perturbation theory in r²SCAN, with Placzek's formula for a powder's areas at 532 nm and 300 K, off resonance", "program": "The DFT code, with our own scripts for the modes, their symmetries and their areas", "known_error": "In our tests on 40 insulators, half of 110 measured Raman lines were met within 1.4%, and nine in ten within 7%; the line of largest area was the one that is measured strongest in 8 of 10 crystals (whose spectra we took from memory), and no efficiency was set against a measured one."}, "notes": ["Strongest means of largest area. Widths aren't calculated, and a narrow line may stand taller.", "Only a few kinds of bond are examined in naming a mode's motion, so it may also stretch others.", "Polar modes are given at their transverse frequencies, with only the Raman area that is scattered within about 15 cm⁻¹ of those. Their longitudinal and oblique waves scatter at other frequencies, and are left out of the lines, the total and the shares.", "Stability away from Γ wasn't calculated.", "The remaining notes are on the crystal's structure and ground state.", "The gap in r²SCAN is typically 20 to 30% too narrow, by our tests."], "values": {"lines_allowed_by_symmetry": 57, "strongest_line_cm-1": 851, "strongest_line_percent_of_area": 26, "strongest_line_efficiency_1e-9_per_cm_per_sr": 75, "total_efficiency_1e-9_per_cm_per_sr": 290, "lines": [{"frequency_cm-1": 63, "symmetry": "A", "area_percent_of_strongest": 11, "kinetic_energy_and_motion": "O 81%; shifts H₂O groups"}, {"frequency_cm-1": 79, "symmetry": "B", "area_percent_of_strongest": "<1", "kinetic_energy_and_motion": "O 67%, Se 26%"}, {"frequency_cm-1": 83, "symmetry": "A", "area_percent_of_strongest": "<1", "kinetic_energy_and_motion": "Se 48%, O 47%; shifts SeO₄ groups"}, {"frequency_cm-1": 111, "symmetry": "B", "area_percent_of_strongest": 1, "kinetic_energy_and_motion": "O 64%, Se 24%"}, {"frequency_cm-1": 120, "symmetry": "A", "area_percent_of_strongest": "<1", "kinetic_energy_and_motion": "O 56%, Se 39%; shifts SeO₄ groups"}, {"frequency_cm-1": 127, "symmetry": "A", "area_percent_of_strongest": 2, "kinetic_energy_and_motion": "O 90%; turns SeO₄ groups"}, {"frequency_cm-1": 134, "symmetry": "B", "area_percent_of_strongest": "<1", "kinetic_energy_and_motion": "O 74%"}, {"frequency_cm-1": 139, "symmetry": "A", "area_percent_of_strongest": 3, "kinetic_energy_and_motion": "O 83%; turns SeO₄ groups"}, {"frequency_cm-1": 143, "symmetry": "B", "area_percent_of_strongest": "<1", "kinetic_energy_and_motion": "O 95%; turns SeO₄ groups"}, {"frequency_cm-1": 170, "symmetry": "A", "area_percent_of_strongest": 4, "kinetic_energy_and_motion": "O 82%"}, {"frequency_cm-1": 188, "symmetry": "B", "area_percent_of_strongest": "<1", "kinetic_energy_and_motion": "O 81%"}, {"frequency_cm-1": 201, "symmetry": "A", "area_percent_of_strongest": 3, "kinetic_energy_and_motion": "O 74%"}, {"frequency_cm-1": 210, "symmetry": "A", "area_percent_of_strongest": 4, "kinetic_energy_and_motion": "O 85%; shifts H₂O groups"}, {"frequency_cm-1": 237, "symmetry": "B", "area_percent_of_strongest": 1, "kinetic_energy_and_motion": "O 81%; shifts H₂O groups"}, {"frequency_cm-1": 251, "symmetry": "B", "area_percent_of_strongest": "<1", "kinetic_energy_and_motion": "O 95%; turns SeO₄ groups"}, {"frequency_cm-1": 295, "symmetry": "A", "area_percent_of_strongest": 7, "kinetic_energy_and_motion": "H 57%, O 32%"}, {"frequency_cm-1": 308, "symmetry": "A", "area_percent_of_strongest": 2, "kinetic_energy_and_motion": "O 58%, Li 39%; bends SeO₄ groups"}, {"frequency_cm-1": 313, "symmetry": "B", "area_percent_of_strongest": 8, "kinetic_energy_and_motion": "O 75%, Li 24%; bends SeO₄ groups"}, {"frequency_cm-1": 320, "symmetry": "A", "area_percent_of_strongest": 4, "kinetic_energy_and_motion": "O 44%, H 32%, Li 21%"}, {"frequency_cm-1": 334, "symmetry": "B", "area_percent_of_strongest": 10, "kinetic_energy_and_motion": "O 76%, Li 21%; bends SeO₄ groups"}, {"frequency_cm-1": 349, "symmetry": "A", "area_percent_of_strongest": 11, "kinetic_energy_and_motion": "O 52%, Li 37%; bends SeO₄ groups"}, {"frequency_cm-1": 359, "symmetry": "B", "area_percent_of_strongest": 6, "kinetic_energy_and_motion": "Li 52%, O 36%"}, {"frequency_cm-1": 379, "symmetry": "B", "area_percent_of_strongest": 4, "kinetic_energy_and_motion": "O 47%, Li 40%"}, {"frequency_cm-1": 385, "symmetry": "A", "area_percent_of_strongest": 9, "kinetic_energy_and_motion": "Li 45%, O 43%"}, {"frequency_cm-1": 387, "symmetry": "A", "area_percent_of_strongest": 7, "kinetic_energy_and_motion": "Li 50%, O 32%, Se 16%"}, {"frequency_cm-1": 425, "symmetry": "B", "area_percent_of_strongest": 1, "kinetic_energy_and_motion": "O 57%, Li 23%, Se 20%; bends SeO₄ groups"}, {"frequency_cm-1": 425, "symmetry": "A", "area_percent_of_strongest": 2, "kinetic_energy_and_motion": "Li 66%, O 26%"}, {"frequency_cm-1": 439, "symmetry": "B", "area_percent_of_strongest": "<1", "kinetic_energy_and_motion": "Li 86%"}, {"frequency_cm-1": 441, "symmetry": "A", "area_percent_of_strongest": 1, "kinetic_energy_and_motion": "Li 75%, O 22%"}, {"frequency_cm-1": 446, "symmetry": "B", "area_percent_of_strongest": 1, "kinetic_energy_and_motion": "Li 66%, O 27%"}, {"frequency_cm-1": 454, "symmetry": "B", "area_percent_of_strongest": 3, "kinetic_energy_and_motion": "Li 61%, O 17%, H 17%"}, {"frequency_cm-1": 458, "symmetry": "A", "area_percent_of_strongest": 3, "kinetic_energy_and_motion": "Li 58%, O 41%"}, {"frequency_cm-1": 482, "symmetry": "B", "area_percent_of_strongest": 1, "kinetic_energy_and_motion": "O 50%, Li 43%"}, {"frequency_cm-1": 492, "symmetry": "A", "area_percent_of_strongest": 2, "kinetic_energy_and_motion": "Li 49%, O 45%"}, {"frequency_cm-1": 498, "symmetry": "B", "area_percent_of_strongest": 1, "kinetic_energy_and_motion": "O 50%, Li 45%"}, {"frequency_cm-1": 501, "symmetry": "A", "area_percent_of_strongest": 2, "kinetic_energy_and_motion": "O 48%, Li 45%"}, {"frequency_cm-1": 514, "symmetry": "B", "area_percent_of_strongest": "<1", "kinetic_energy_and_motion": "Li 63%, O 26%"}, {"frequency_cm-1": 520, "symmetry": "A", "area_percent_of_strongest": 1, "kinetic_energy_and_motion": "O 45%, Li 42%"}, {"frequency_cm-1": 541, "symmetry": "B", "area_percent_of_strongest": 3, "kinetic_energy_and_motion": "H 73%; turns H₂O groups"}, {"frequency_cm-1": 643, "symmetry": "B", "area_percent_of_strongest": "<1", "kinetic_energy_and_motion": "H 85%; turns H₂O groups"}, {"frequency_cm-1": 670, "symmetry": "A", "area_percent_of_strongest": 1, "kinetic_energy_and_motion": "H 86%; turns H₂O groups"}, {"frequency_cm-1": 701, "symmetry": "A", "area_percent_of_strongest": "<1", "kinetic_energy_and_motion": "H 88%; turns H₂O groups"}, {"frequency_cm-1": 795, "symmetry": "B", "area_percent_of_strongest": "<1", "kinetic_energy_and_motion": "H 87%; turns H₂O groups"}, {"frequency_cm-1": 851, "symmetry": "A", "area_percent_of_strongest": 100, "kinetic_energy_and_motion": "O 91%; stretches Se–O"}, {"frequency_cm-1": 857, "symmetry": "B", "area_percent_of_strongest": 11, "kinetic_energy_and_motion": "O 89%; stretches Se–O"}, {"frequency_cm-1": 866, "symmetry": "B", "area_percent_of_strongest": 17, "kinetic_energy_and_motion": "O 80%, Se 20%; stretches Se–O antisymmetrically"}, {"frequency_cm-1": 867, "symmetry": "A", "area_percent_of_strongest": 36, "kinetic_energy_and_motion": "O 87%; stretches Se–O"}, {"frequency_cm-1": 874, "symmetry": "B", "area_percent_of_strongest": 7, "kinetic_energy_and_motion": "O 83%; stretches Se–O antisymmetrically"}, {"frequency_cm-1": 895, "symmetry": "A", "area_percent_of_strongest": 14, "kinetic_energy_and_motion": "O 80%, Se 19%; stretches Se–O antisymmetrically"}, {"frequency_cm-1": 905, "symmetry": "B", "area_percent_of_strongest": 3, "kinetic_energy_and_motion": "O 81%, Se 17%; stretches Se–O antisymmetrically"}, {"frequency_cm-1": 918, "symmetry": "A", "area_percent_of_strongest": 12, "kinetic_energy_and_motion": "O 77%, Se 21%; stretches Se–O antisymmetrically"}, {"frequency_cm-1": 1676, "symmetry": "A", "area_percent_of_strongest": "<1", "kinetic_energy_and_motion": "H 93%; bends H₂O groups"}, {"frequency_cm-1": 1680, "symmetry": "B", "area_percent_of_strongest": "<1", "kinetic_energy_and_motion": "H 93%; bends H₂O groups"}, {"frequency_cm-1": 3485, "symmetry": "A", "area_percent_of_strongest": 31, "kinetic_energy_and_motion": "H 95%; stretches O–H"}, {"frequency_cm-1": 3572, "symmetry": "B", "area_percent_of_strongest": 4, "kinetic_energy_and_motion": "H 94%; stretches O–H"}, {"frequency_cm-1": 3637, "symmetry": "B", "area_percent_of_strongest": 7, "kinetic_energy_and_motion": "H 94%; stretches O–H"}, {"frequency_cm-1": 3653, "symmetry": "A", "area_percent_of_strongest": 19, "kinetic_energy_and_motion": "H 94%; stretches O–H"}], "optical_modes_by_where_symmetry_allows_them": {"Raman and infrared": "29A + 28B"}, "mean_electronic_permittivity": 2.34}, "structure": {"cell": {"a": 5.568, "b": 4.955, "c": 8.501, "beta": 107.4}, "sites": [["Li", "2a", 0.058, 0, 0.3989], ["Li", "2a", 0.1823, 0.4905, 0.0023], ["H", "2a", 0.4462, 0.0901, 0.3113], ["H", "2a", 0.4775, 0.1834, 0.4863], ["Se", "2a", 0.2175, 0.9916, 0.7931], ["O", "2a", 0.0564, 0.8702, 0.6121], ["O", "2a", 0.1089, 0.8613, 0.9366], ["O", "2a", 0.1736, 0.3209, 0.7909], ["O", "2a", 0.4163, 1.0303, 0.4127], ["O", "2a", 0.4862, 0.4131, 0.1726]], "relaxed_in": "r²SCAN", "starting_structure": "a calculated one from the Materials Project"}, "ground_state": {"method": "r²SCAN", "program": "dft", "energy_above_hull_meV_per_atom": 6, "magnetic_order": "none"}, "notes_on_the_results": {"notes": ["In the vibration at 851 cm⁻¹, with the largest move of an atom taken as 0.1 Å, the first-order changes of length include +0.01 to +0.12 Å for Se–O (1.63 to 1.65 Å long) and −0.05 to +0.01 Å for Li–O (1.91 to 1.97 Å long, and changing most at 1.95).", "For the three strongest lines, the sites with at least 15% of the kinetic energy are: O3 (78%) in the A line at 851 cm⁻¹; O2 (51%) and O1 (30%) in the A line at 867 cm⁻¹; H2 (91%) in the A line at 3485 cm⁻¹. An element's sites are numbered in the structure's order."]}, "run_times": {"this_property": ["r²SCAN DFPT Γ-point phonons, permittivity and Born charges with their ground state (20 atoms, 36 k-points, further k-points of its own for the field's response): 64 s on 16 vCPUs (Intel Xeon).", "r²SCAN DFPT Raman tensors and χ⁽²⁾ with their ground state (20 atoms, 24 k-points, 48-point k-mesh for the density and further k-points of its own for the field's response): 43 s on 16 vCPUs (AMD EPYC).", "Together these used 29 vCPU-minutes."]}}